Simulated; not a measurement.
{"material": "amorphous La₂O₃", "defect": "Ni in place of La", "method": "These results are calculated by density functional theory, in the hybrid HSE06 unless a key names another functional. The film is modelled by 6 periodic cells, with no surface, which were chosen from 9 for a low energy and a wide gap. First the learned potential PET-MAD-S 1.6 quenched them from the melt at about 400 K/ps, with springs to keep hot anions from pairing. r²SCAN then aged each by keeping whichever of over 100 local disturbances lowered it, and r²SCAN+rVV10 relaxed it to zero stress. Plain r²SCAN then relaxed its atoms once more. Each site is a random La atom of a cell. The film only relaxes about the defect, and isn't melted or annealed with it, so an impurity that was there during growth may be bonded otherwise. Our plane-wave PAW DFT code relaxed each charge at fixed volume and spin, first in r²SCAN (500 eV) from distorted starts and from the neighbouring charges' structures, and then in HSE06 (450 eV) from the best of those, at Γ. Spin–orbit coupling and zero-point motion are left out. Charged cells have Kumagai and Oba's correction, and vertical levels that of Gake et al., both in our own code, with the film's dielectric constants from perturbation theory in r²SCAN, at Γ in one to three of its cells.", "known_error": "In our tests, mostly on vacancies, H and main-group guests in oxides and nitrides, a site's thermodynamic level in HSE06 moved by 0.05 eV in VASP at the same structures (root mean square), by 0.2 in a cell four times as large, and by 0.2 with 60% more starts, which moved a mean of six sites by 0.1. Most hardly moved, and a few by 1 eV or more. Those starts moved HSE06's vertical levels by 0.4 eV, and formation energies in both HSE06 and r²SCAN by 0.2, apart from two sites in Si₃N₄. Where we compared them, HSE06's gaps of such cells lay from about 1.5 eV under measured ones (SiO₂ and AlN) to about 1 over (Nb₂O₅), so whether a level near an edge is in a real film's gap isn't settled.", "check_against_measurements": "In HSE06, eleven vertical levels in amorphous oxides were 0.9 eV from measured absorption, photoemission and detrapping energies (root mean square), which misses our bar of 0.6, though an absorption also has the attraction that these leave out. The error in a change was 1.2 eV, against 2.1 for predicting none. HSE06's thermodynamic levels in two silicate glasses failed against redox potentials in melts: under 80% of pairs were in order, and changes were worse than predicting none. A melt compensates each charge and these cells don't, and the errors follow the defect's charge, by about 1 eV for each unit.", "definitions": "A level is the Fermi level at which two relaxed charges are equal in energy, whatever barrier lies between them. A vertical level keeps the atoms of its first charge, and has no attraction between electron and hole. Each method's edges are its own highest filled and lowest empty levels of the same cell with nothing added. They can be tail states, and they and the film's own traps can lie on the miscoordinated atoms that a fast quench leaves. U is the level at which a charge gains an electron less that at which it loses one. It is given only at sites where every carrier is on or beside the defect, and the spin on the Ni changes in both steps with no bond between anions made or broken, so its mean needn't be the difference of the mean levels. A carrier counts as spread if under about half of it lies in a sphere of 15 atoms' volume. So small a cell can't hold a shallow, hydrogen-like state. A state with no unpaired electron is spin-restricted. Each method has its own state of each charge, which is the lowest that it found, except that one with a spread carrier has to be 0.7 eV lower to count, and one with a carrier trapped elsewhere 0.5 eV. Charges that weren't tried can be lower, as the film itself can trap further carriers. A bond is any contact within 0.45 Å of the covalent radii's sum that no third atom bridges at over 80°. Formation energies have the Fermi level at the method's own valence edge, and exchange atoms with fcc Ni and double hcp La. They leave out what the glass itself gained, where undoing the defect shows a gain. If the Ni held all the change, its formal valence would be the charge plus 3. An atom's spin or share is that in its Voronoi cell.", "charges_tried": ["+1", "0", "−1", "−2"], "site": "4 of 6", "place_angstrom": [5.3, 6.48, 2.18], "bonds_of_the_La_that_was_there_in_r2scan": "O at 2.35, O at 2.37, O at 2.44, O at 2.45, O at 2.49, O at 2.49 Å", "the_host_cells_atoms_by_number_of_bonds_in_r2scan": {"La": {"5": 1, "6": 29, "7": 12}, "O": {"3": 2, "4": 48, "5": 13}}, "structure_before_relaxing_made_from_the_r2scan_host": {"lattice_angstrom": [[11.757, 0.444, 0.135], [0.454, 12.668, -0.64], [0.139, -0.635, 12.331]], "positions_angstrom": {"La1": [8.71, 5.43, 1.19], "La2": [9.55, 11.95, 7.87], "La3": [7.86, 2.36, 2.75], "La4": [1.95, 3.36, 6.98], "La5": [11.93, 8.4, 2.04], "La6": [4.25, 1.99, 0.21], "La7": [7.84, 1.66, 11.31], "La8": [10.74, 0.7, 5.07], "La9": [5.92, 7.7, 11.26], "La10": [7.96, 8.59, 8.49], "La11": [1.58, 0.22, 9.69], "La12": [5.89, 8.88, 5.01], "La13": [4.77, 3.44, 4.09], "La14": [8.48, 4.96, 9.33], "La15": [11.64, 6.86, 7.69], "La16": [9.58, 9.23, 5.08], "La17": [0.75, 4.05, 10.49], "La18": [1.77, 1.39, 3.23], "La19": [6.97, 2.6, 7.31], "La20": [8.02, 5.66, 5.15], "La21": [7.64, 12.29, 4.85], "La22": [10.27, 7.35, 11.23], "La23": [2.16, 4.77, 1.53], "La24": [5.25, -0.96, 9.1], "La25": [11.74, 10.65, 10.45], "La26": [1.14, 10.42, 6.13], "La27": [3.4, 10.69, 11.77], "La28": [4.45, 4.34, 10.56], "La29": [5.99, 12.09, 1.92], "La30": [3.02, 10.23, 2.89], "La31": [3.41, 8.79, 8.27], "La32": [8.03, 10.83, 11.3], "La33": [2.44, 7.03, 4.78], "La34": [10.4, 11.67, 1.53], "La35": [8.1, 8.89, 1.88], "La36": [10.56, 2.59, 7.92], "La37": [-0.41, 4.47, 4.18], "La38": [3.42, 0.09, 6.18], "La39": [2.16, 7.85, -0.99], "La40": [11.33, 1.46, 12.9], "La41": [5.42, 6.02, 7.64], "O42": [1.22, 5.28, 5.9], "O43": [2.26, 9.37, 10.19], "O44": [12.27, 3.6, 2.28], "O45": [11.42, 0.79, 2.72], "O46": [8.13, 8.54, 11.21], "O47": [9.83, 7.42, 1.35], "O48": [8.14, 11.16, 1.25], "O49": [3.04, 2.19, 5.17], "O50": [7.15, 7.37, 3.6], "O51": [9.23, 4.46, 3.45], "O52": [9.61, 6.99, 8.87], "O53": [2.68, 3.68, -0.59], "O54": [0.21, 11.49, 8.22], "O55": [11.57, 2.82, 5.55], "O56": [4.14, 5.89, 12.44], "O57": [7.67, 10.12, 3.98], "O58": [8.8, 4.18, 7.06], "O59": [11.78, 2.26, 10.63], "O60": [3.45, 11.12, 7.32], "O61": [9.78, 4.99, 11.3], "O62": [6.14, 4.03, 8.84], "O63": [3.19, -0.22, 2.12], "O64": [0.87, 6.11, 3.08], "O65": [4.05, 6.95, 9.64], "O66": [11.14, 9.86, 0.01], "O67": [1.39, 9.01, 4.0], "O68": [4.2, 7.62, 6.37], "O69": [7.09, 7.39, 6.56], "O70": [13.69, 14.31, 7.12], "O71": [5.5, 10.52, 0.1], "O72": [5.76, 9.51, 9.17], "O73": [6.49, 4.34, 2.66], "O74": [6.12, 1.35, 4.09], "O75": [7.22, -0.28, 10.12], "O76": [0.99, 5.61, 12.44], "O77": [6.4, 1.03, 0.96], "O78": [5.87, 2.76, 11.55], "O79": [8.88, 1.02, 6.71], "O80": [3.78, -0.25, 10.81], "O81": [12.29, 7.08, 9.96], "O82": [5.61, 0.5, 7.2], "O83": [6.84, 6.63, 9.42], "O84": [1.34, 8.31, 6.98], "O85": [6.98, 7.05, 0.62], "O86": [3.42, 2.74, 2.22], "O87": [8.81, 0.43, 3.86], "O88": [9.71, -0.54, 12.38], "O89": [10.12, 6.95, 5.48], "O90": [10.69, 11.2, 5.74], "O91": [6.01, 4.39, 5.95], "O92": [0.95, -0.69, 11.87], "O93": [3.63, 5.39, 3.43], "O94": [8.66, 2.35, 9.26], "O95": [4.29, 8.31, 3.43], "O96": [7.96, 10.53, 6.83], "O97": [9.0, 3.03, 0.78], "O98": [5.02, 11.23, 4.12], "O99": [2.27, 9.46, 0.83], "O100": [10.22, 9.7, 2.94], "O101": [9.67, 10.15, 9.38], "O102": [11.62, 4.51, 8.41], "O103": [2.73, 4.11, 9.02], "O104": [1.92, 11.98, 4.32], "Ni105": [5.3, 6.48, 2.18]}}, "gap_in_hse06_ev": 4.81, "gap_in_r2scan_ev": 3.78, "levels": [{"charges": "+1/0", "above_valence_edge_in_hse06_ev": 0.88, "below_conduction_edge_in_hse06_ev": 3.93, "above_valence_edge_in_r2scan_ev": 0.59}, {"charges": "0/−1", "above_valence_edge_in_hse06_ev": 1.65, "below_conduction_edge_in_hse06_ev": 3.16, "above_valence_edge_in_r2scan_ev": 1.47}, {"charges": "−1/−2", "above_valence_edge_in_hse06_ev": 3.83, "below_conduction_edge_in_hse06_ev": 0.99, "above_valence_edge_in_r2scan_ev": 3.02}], "vertical_levels": [{"from_charge": "+1", "to_charge": "0", "above_valence_edge_in_hse06_ev": 1.92, "below_conduction_edge_in_hse06_ev": 2.89}, {"from_charge": "0", "to_charge": "−1", "above_valence_edge_in_hse06_ev": 3.14, "below_conduction_edge_in_hse06_ev": 1.67}, {"from_charge": "−1", "to_charge": "0", "above_valence_edge_in_hse06_ev": 0.41, "below_conduction_edge_in_hse06_ev": 4.41}, {"from_charge": "−1", "to_charge": "−2", "above_valence_edge_in_hse06_ev": 5.13, "below_conduction_edge_in_hse06_ev": -0.32, "notes_on_hse06": ["Here it lies within the conduction band."]}, {"from_charge": "−2", "to_charge": "−1", "above_valence_edge_in_hse06_ev": 2.3, "below_conduction_edge_in_hse06_ev": 2.51}], "u_by_charge_in_hse06_ev": {"0": 0.77, "−1": 2.18}, "states_in_hse06": [{"charge": "+1", "unpaired_electrons": 2, "carriers": "on or beside the defect", "lowest_of_the_charges_tried_at_fermi_levels": "below 0.88 eV", "formation_energy_in_r2scan_ev": 6.45, "correction_included_in_hse06_ev": -0.06, "bonds_of_the_added_Ni": "O at 1.83, O at 1.84, O at 1.86, O at 1.88, O at 1.93 Å", "atoms_with_most_spin": [{"atom": "Ni105", "spin": 1.37}, {"atom": "O93", "spin": 0.33, "from_the_added_atom_angstrom": 1.9, "bonds": "Ni at 1.88, La at 2.55, La at 2.59, La at 2.61 Å"}, {"atom": "O95", "spin": 0.24, "from_the_added_atom_angstrom": 1.9, "bonds": "Ni at 1.86, La at 2.40, La at 2.40, La at 2.51 Å"}, {"atom": "O85", "spin": 0.16, "from_the_added_atom_angstrom": 1.8, "bonds": "Ni at 1.84, La at 2.48, La at 2.65, La at 2.80 Å"}], "other_minima": [{"uncorrected_energy_over_this_in_hse06_ev": 0.31, "unpaired_electrons": 2}, {"uncorrected_energy_over_this_in_hse06_ev": 0.6, "unpaired_electrons": 4}], "unpaired_electrons_tried_in_either_method": [0, 2, 4], "starts": {"HSE06": 3, "r²SCAN": 24}, "largest_force_ev_per_angstrom": 0.015, "relaxed_positions_of_atoms_that_moved_over_0.15_angstrom": {"La1": [7.76, 5.09, 1.05], "La2": [9.48, 12.12, 7.75], "La3": [7.96, 1.5, 2.31], "La4": [2.49, 3.5, 7.02], "La5": [11.08, 6.84, 2.14], "La6": [4.52, 2.16, 0.08], "La7": [7.99, 2.23, 10.82], "La8": [10.59, 0.56, 5.01], "La9": [5.84, 8.2, 11.49], "La11": [1.74, 0.18, 9.72], "La13": [5.08, 3.15, 3.9], "La14": [8.5, 5.08, 8.81], "La15": [11.95, 7.04, 7.99], "La16": [10.27, 9.14, 4.86], "La17": [1.28, 4.13, 10.49], "La18": [1.65, 1.54, 3.3], "La19": [7.13, 2.44, 7.13], "La20": [7.73, 5.47, 4.81], "La21": [7.58, 11.93, 4.75], "La22": [9.99, 7.3, 11.17], "La23": [2.44, 4.72, 1.58], "La25": [11.84, 10.4, 9.96], "La26": [1.25, 10.49, 6.32], "La27": [2.93, 11.0, 12.02], "La28": [5.06, 4.72, 10.58], "La29": [5.64, 11.87, 1.84], "La30": [2.72, 10.2, 2.93], "La31": [3.53, 8.78, 8.65], "La32": [8.4, 10.91, 11.28], "La33": [2.48, 6.91, 4.62], "La34": [10.91, 11.26, 1.41], "La35": [7.92, 8.66, 2.09], "La36": [11.21, 2.45, 8.07], "La37": [-0.55, 4.55, 5.07], "La39": [2.03, 8.06, -0.41], "La41": [5.24, 5.9, 7.42], "O42": [1.59, 5.43, 6.17], "O43": [2.31, 9.38, 10.49], "O44": [12.59, 3.3, 1.74], "O46": [8.03, 8.52, 10.78], "O47": [9.1, 7.02, 0.89], "O48": [7.24, 10.45, 0.89], "O49": [3.23, 2.21, 5.14], "O50": [6.48, 7.13, 3.38], "O51": [9.7, 5.63, 3.53], "O53": [3.15, 4.12, -0.71], "O54": [0.17, 11.85, 8.06], "O55": [11.64, 2.66, 5.61], "O56": [3.51, 6.36, 13.6], "O57": [7.96, 9.56, 4.26], "O58": [8.93, 4.31, 6.49], "O59": [12.1, 2.46, 10.55], "O60": [3.46, 11.18, 7.49], "O61": [8.76, 4.58, 10.97], "O62": [6.57, 3.5, 9.11], "O63": [2.89, -0.25, 2.49], "O64": [0.98, 5.52, 3.38], "O65": [3.99, 7.08, 10.47], "O66": [10.49, 10.11, -0.55], "O67": [1.3, 8.92, 4.46], "O68": [4.05, 7.69, 6.49], "O69": [7.0, 7.18, 6.42], "O70": [14.13, 14.53, 7.29], "O71": [4.41, 10.19, 0.49], "O73": [7.18, 3.79, 3.05], "O74": [6.17, 0.98, 3.92], "O75": [7.29, -0.04, 10.18], "O76": [0.93, 5.29, 12.58], "O77": [6.23, 0.7, 0.95], "O78": [6.22, 3.21, 12.06], "O79": [8.63, 0.81, 6.34], "O80": [3.7, -0.13, 11.02], "O81": [12.31, 7.07, 10.33], "O83": [6.57, 6.42, 9.2], "O84": [1.17, 8.79, 7.92], "O85": [5.99, 7.05, 0.87], "O86": [3.65, 2.69, 2.12], "O87": [8.89, -0.33, 3.69], "O88": [9.43, -0.44, 13.04], "O89": [10.74, 7.24, 5.96], "O91": [5.88, 4.2, 5.95], "O92": [0.54, -0.8, 11.63], "O93": [4.19, 5.52, 3.26], "O94": [9.07, 2.07, 8.8], "O96": [7.52, 10.7, 7.04], "O98": [5.17, 11.07, 4.2], "O99": [1.43, 9.99, 1.05], "O100": [10.32, 9.05, 2.56], "O101": [9.61, 10.32, 9.16], "O102": [12.02, 4.54, 8.37], "O103": [3.54, 4.55, 8.75], "O104": [1.91, 11.9, 4.49], "Ni105": [4.87, 7.0, 2.32]}}, {"charge": "0", "unpaired_electrons": 1, "carriers": "on or beside the defect", "lowest_of_the_charges_tried_at_fermi_levels": "above 0.88 eV and below 1.65 eV", "formation_energy_in_r2scan_ev": 7.04, "bonds_of_the_added_Ni": "O at 1.84, O at 1.92, O at 1.92, O at 1.97, O at 2.10 Å", "atoms_with_most_spin": [{"atom": "Ni105", "spin": 0.98}], "other_minima": [{"uncorrected_energy_over_this_in_hse06_ev": 0.03, "unpaired_electrons": 3}, {"uncorrected_energy_over_this_in_hse06_ev": 0.33, "unpaired_electrons": 1}], "unpaired_electrons_tried_in_either_method": [1, 3], "starts": {"HSE06": 3, "r²SCAN": 23}, "largest_force_ev_per_angstrom": 0.015, "relaxed_positions_of_atoms_that_moved_over_0.15_angstrom": {"La1": [7.74, 5.13, 1.05], "La2": [9.48, 12.13, 7.75], "La3": [7.93, 1.52, 2.32], "La4": [2.5, 3.5, 7.03], "La5": [11.08, 6.84, 2.12], "La6": [4.51, 2.16, 0.07], "La7": [8.0, 2.25, 10.82], "La8": [10.58, 0.56, 5.01], "La9": [5.85, 8.18, 11.49], "La11": [1.73, 0.18, 9.73], "La12": [5.79, 8.74, 5.01], "La13": [5.03, 3.24, 3.9], "La14": [8.52, 5.08, 8.79], "La15": [11.96, 7.03, 7.98], "La16": [10.3, 9.14, 4.85], "La17": [1.3, 4.13, 10.5], "La18": [1.65, 1.54, 3.3], "La19": [7.12, 2.45, 7.13], "La20": [7.72, 5.48, 4.79], "La21": [7.58, 11.92, 4.74], "La22": [9.99, 7.31, 11.15], "La23": [2.47, 4.75, 1.61], "La24": [5.39, -0.88, 9.09], "La25": [11.84, 10.4, 9.95], "La26": [1.24, 10.48, 6.31], "La27": [2.93, 10.98, 12.03], "La28": [5.07, 4.75, 10.63], "La29": [5.63, 11.88, 1.85], "La30": [2.72, 10.15, 2.94], "La31": [3.54, 8.8, 8.64], "La32": [8.39, 10.92, 11.28], "La33": [2.5, 6.87, 4.61], "La34": [10.92, 11.27, 1.41], "La35": [7.95, 8.68, 2.07], "La36": [11.21, 2.46, 8.07], "La37": [-0.56, 4.56, 5.06], "La39": [2.05, 8.05, -0.42], "La41": [5.24, 5.91, 7.45], "O42": [1.56, 5.4, 6.18], "O43": [2.31, 9.39, 10.48], "O44": [12.58, 3.3, 1.75], "O46": [8.03, 8.54, 10.76], "O47": [9.11, 7.03, 0.88], "O48": [7.24, 10.46, 0.89], "O49": [3.22, 2.21, 5.14], "O50": [6.5, 7.14, 3.28], "O51": [9.68, 5.65, 3.52], "O53": [3.17, 4.12, -0.71], "O54": [0.18, 11.86, 8.06], "O55": [11.63, 2.65, 5.61], "O56": [3.53, 6.35, 13.5], "O57": [7.96, 9.56, 4.25], "O58": [8.93, 4.32, 6.47], "O59": [12.11, 2.46, 10.56], "O60": [3.45, 11.2, 7.48], "O61": [8.78, 4.58, 10.95], "O62": [6.57, 3.53, 9.11], "O63": [2.89, -0.25, 2.5], "O64": [0.94, 5.53, 3.37], "O65": [4.0, 7.1, 10.42], "O66": [10.49, 10.12, -0.55], "O67": [1.25, 8.92, 4.45], "O68": [4.04, 7.68, 6.52], "O69": [6.98, 7.17, 6.39], "O70": [14.12, 14.54, 7.3], "O71": [4.4, 10.18, 0.49], "O73": [7.16, 3.8, 3.05], "O74": [6.17, 0.96, 3.92], "O75": [7.29, -0.02, 10.18], "O76": [0.92, 5.29, 12.56], "O77": [6.23, 0.7, 0.94], "O78": [6.22, 3.19, 12.05], "O79": [8.62, 0.81, 6.34], "O80": [3.7, -0.14, 11.02], "O81": [12.3, 7.07, 10.32], "O83": [6.6, 6.45, 9.19], "O84": [1.16, 8.79, 7.92], "O85": [6.01, 6.94, 0.67], "O86": [3.65, 2.67, 2.1], "O87": [8.89, -0.32, 3.69], "O88": [9.43, -0.43, 13.04], "O89": [10.71, 7.23, 5.97], "O91": [5.87, 4.2, 5.98], "O92": [0.53, -0.8, 11.64], "O93": [4.05, 5.44, 3.36], "O94": [9.07, 2.09, 8.79], "O95": [4.09, 8.3, 3.46], "O96": [7.54, 10.74, 7.05], "O98": [5.17, 11.06, 4.2], "O99": [1.42, 9.98, 1.04], "O100": [10.33, 9.07, 2.55], "O101": [9.62, 10.33, 9.15], "O102": [12.0, 4.53, 8.39], "O103": [3.53, 4.55, 8.77], "O104": [1.91, 11.9, 4.5], "Ni105": [4.9, 7.01, 2.23]}}, {"charge": "−1", "unpaired_electrons": 2, "carriers": "on or beside the defect", "lowest_of_the_charges_tried_at_fermi_levels": "above 1.65 eV and below 3.83 eV", "formation_energy_in_r2scan_ev": 8.5, "correction_included_in_hse06_ev": 0.2, "bonds_of_the_added_Ni": "O at 1.98, O at 2.01, O at 2.02, O at 2.03 Å", "atoms_with_most_spin": [{"atom": "Ni105", "spin": 1.75}], "other_minima": [{"uncorrected_energy_over_this_in_hse06_ev": 0.2, "unpaired_electrons": 2}], "unpaired_electrons_tried_in_either_method": [0, 2], "starts": {"HSE06": 2, "r²SCAN": 22}, "largest_force_ev_per_angstrom": 0.033, "relaxed_positions_of_atoms_that_moved_over_0.15_angstrom": {"La1": [8.37, 5.37, 1.36], "La3": [7.8, 1.91, 2.49], "La5": [11.77, 8.23, 2.02], "La7": [7.96, 1.72, 11.22], "La9": [5.85, 7.71, 11.4], "La13": [4.93, 3.56, 3.94], "La17": [0.98, 4.05, 10.42], "La20": [8.16, 5.74, 5.24], "La23": [2.35, 4.86, 1.47], "La28": [4.59, 4.43, 10.6], "La29": [5.93, 11.88, 1.99], "La36": [10.53, 2.71, 7.76], "La37": [-0.26, 4.39, 4.09], "O47": [9.68, 7.39, 1.3], "O50": [7.68, 7.69, 3.96], "O51": [9.43, 4.95, 3.44], "O53": [2.85, 3.78, -0.64], "O57": [7.42, 10.35, 3.79], "O59": [11.93, 2.32, 10.77], "O61": [9.25, 5.0, 11.39], "O65": [3.97, 7.05, 9.75], "O69": [7.0, 7.33, 6.69], "O70": [13.87, 14.38, 7.17], "O73": [6.84, 3.92, 2.73], "O74": [6.1, 1.17, 4.01], "O77": [6.36, 0.89, 0.87], "O83": [6.7, 6.6, 9.5], "O85": [6.55, 7.15, 1.02], "O89": [10.15, 7.1, 5.73], "O93": [3.89, 5.56, 3.2], "O95": [4.39, 8.32, 3.27], "O96": [8.01, 10.42, 6.74], "O98": [4.81, 11.16, 4.15], "O102": [11.79, 4.49, 8.37], "O103": [2.92, 4.21, 8.98], "Ni105": [4.84, 6.86, 1.97]}}, {"charge": "−2", "unpaired_electrons": 1, "carriers": "on or beside the defect", "lowest_of_the_charges_tried_at_fermi_levels": "above 3.83 eV", "formation_energy_in_r2scan_ev": 11.52, "correction_included_in_hse06_ev": 0.5, "bonds_of_the_added_Ni": "O at 1.96, O at 2.00, O at 2.02 Å", "atoms_with_most_spin": [{"atom": "Ni105", "spin": 0.97}], "other_minima": [{"uncorrected_energy_over_this_in_hse06_ev": 0.27, "unpaired_electrons": 1}, {"uncorrected_energy_over_this_in_hse06_ev": 0.5, "unpaired_electrons": 3, "carriers": "some trapped elsewhere in the film"}], "unpaired_electrons_tried_in_either_method": [1, 3], "starts": {"HSE06": 3, "r²SCAN": 16}, "largest_force_ev_per_angstrom": 0.031, "relaxed_positions_of_atoms_that_moved_over_0.15_angstrom": {"La1": [8.34, 5.45, 1.41], "La2": [9.59, 11.73, 7.89], "La3": [8.21, 2.4, 2.99], "La4": [1.77, 3.2, 6.82], "La7": [7.76, 1.58, 11.5], "La8": [11.03, 0.85, 5.34], "La9": [5.82, 7.55, 11.71], "La10": [7.81, 8.52, 8.66], "La11": [1.47, 0.16, 9.57], "La12": [6.01, 8.79, 5.01], "La13": [4.94, 3.63, 3.95], "La14": [8.19, 4.98, 9.46], "La17": [0.91, 4.0, 10.42], "La18": [1.82, 1.59, 3.19], "La20": [8.21, 5.69, 5.43], "La21": [7.85, 12.33, 4.86], "La22": [10.18, 7.23, 11.33], "La23": [2.45, 5.04, 1.44], "La24": [5.23, -0.84, 9.2], "La28": [4.42, 4.25, 10.43], "La34": [10.45, 11.74, 1.67], "La36": [10.4, 2.59, 8.35], "La37": [-0.26, 4.57, 3.99], "La38": [3.57, 0.06, 6.06], "La39": [2.08, 7.86, -1.13], "O44": [12.39, 3.73, 2.15], "O46": [8.03, 8.42, 11.5], "O48": [8.18, 11.28, 1.34], "O49": [3.23, 2.19, 5.16], "O50": [7.85, 7.64, 4.07], "O51": [9.27, 4.48, 3.62], "O52": [9.47, 6.91, 8.98], "O54": [0.19, 11.32, 8.33], "O55": [11.97, 2.94, 5.09], "O56": [3.97, 5.88, 12.07], "O57": [7.63, 10.29, 4.01], "O58": [8.79, 4.13, 7.22], "O60": [3.37, 11.34, 7.31], "O61": [9.16, 5.06, 11.5], "O62": [6.01, 4.01, 8.71], "O63": [3.24, 0.0, 1.96], "O64": [1.04, 6.21, 3.03], "O65": [3.7, 6.85, 9.3], "O69": [7.02, 7.27, 6.8], "O70": [12.93, 14.23, 6.97], "O71": [5.35, 10.42, 0.26], "O72": [5.65, 9.63, 9.07], "O73": [6.71, 3.98, 2.52], "O74": [6.36, 1.3, 4.1], "O77": [6.22, 0.82, 0.69], "O79": [9.04, 1.05, 6.94], "O81": [12.19, 6.92, 9.99], "O83": [6.53, 6.59, 9.66], "O85": [6.62, 7.16, 1.24], "O86": [3.49, 2.94, 2.2], "O87": [9.12, 0.43, 4.1], "O89": [10.27, 6.92, 5.67], "O93": [3.87, 5.61, 3.38], "O94": [8.39, 2.46, 9.48], "O96": [8.18, 10.21, 6.86], "O98": [4.96, 11.3, 3.99], "O101": [9.63, 10.04, 9.56], "O103": [2.7, 3.66, 8.93], "Ni105": [5.16, 6.87, 2.51]}}]}